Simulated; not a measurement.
{"formula": "CdI2", "space_group": "P3m1", "property": "Seebeck coefficient against doping and temperature", "of": {"carriers": "electrons"}, "method": {"name": "Boltzmann equation at a constant relaxation time, on r²SCAN's bands with spin–orbit coupling and without rVV10", "program": "The DFT code and BoltzTraP2 26.3.1", "known_error": "In our only tests with gaps over 1 eV in r²SCAN, on three oxides and TiCoSb, whose gaps reach 2.2 eV, it fell short of all 14 measured coefficients, typically by a third. Our checks add no k-points between the lines that a note describes, so a value can occasionally be off by several times what they show, above all where many bands cross near an edge, as in a supercell."}, "notes": ["Each mass is that of one parabolic band with as many electrons and the same conductivity or Seebeck coefficient.", "The values without an axis are for grains of all orientations side by side.", "While one sign of carrier conducts, the coefficient depends on how the relaxation time changes with energy, and not on its length. The second set of values has scattering in proportion to the density of states, which in doped crystals missed measurements by more, nearly always falling short, and sometimes had the wrong sign.", "The highest power factor is sought among the dopings of 10¹⁷ to 10²¹ per cm³ that give the coefficient the carriers' own sign, and leave the Fermi level within 0.5 eV of the gap.", "Doping only moves the Fermi level in the static crystal's bands, which is crude at 10²¹ per cm³. Phonon drag and polarons are left out, and whether the crystal can be so doped or so heated isn't calculated.", "The remaining notes are on the crystal's structure and ground state.", "The gap of a halide in r²SCAN+rVV10 is typically 25 to 35% too narrow, by our tests.", "With spin–orbit coupling a gap in r²SCAN+rVV10 is usually too narrow, so it needn't be nearer the real one than the gap without."], "structure": {"cell": {"a": 4.247, "c": 20.684}, "sites": [["Cd", "1a", 0, 0, 0], ["Cd", "1a", 0, 0, 0.3334], ["Cd", "1b", "1/3", "2/3", 0.6666], ["I", "1a", 0, 0, 0.5835], ["I", "1b", "1/3", "2/3", 0.2503], ["I", "1b", "1/3", "2/3", 0.9169], ["I", "1c", "2/3", "1/3", 0.0832], ["I", "1c", "2/3", "1/3", 0.4165], ["I", "1c", "2/3", "1/3", 0.7498]], "relaxed_in": "r²SCAN+rVV10", "starting_structure": "a calculated one from the Materials Project"}, "values": {"net_doping_per_cm3": [1e+18, 1e+19, 1e+20, 1e+21], "seebeck_coefficient_microvolt_per_K": {"300 K": [-523, -326, -142, -41], "600 K": [-612, -414, -223, -81], "900 K": [-669, -471, -278, -114]}, "seebeck_coefficient_with_scattering_by_density_of_states_microvolt_per_K": {"300 K": [-482, -286, -111, -9], "600 K": [-563, -366, -175, -29], "900 K": [-610, -412, -218, -53]}, "seebeck_coefficient_by_axis_microvolt_per_K": {"a": {"300 K": [-528, -331, -147, -43], "600 K": [-616, -418, -227, -84], "900 K": [-673, -475, -281, -118]}, "c": {"300 K": [-501, -303, -116, -27], "600 K": [-588, -390, -202, -57], "900 K": [-643, -445, -252, -84]}}, "conductivity_over_relaxation_time_1e18_per_ohm_m_s": {"300 K": [0.049, 0.49, 4.6, 38], "600 K": [0.044, 0.44, 4.3, 36], "900 K": [0.041, 0.41, 4.0, 34]}, "conductivity_over_relaxation_time_by_axis_1e18_per_ohm_m_s": {"a": {"300 K": [0.06, 0.6, 5.9, 50], "600 K": [0.057, 0.57, 5.6, 48], "900 K": [0.053, 0.53, 5.2, 45]}, "c": {"300 K": [0.027, 0.26, 2.2, 14], "600 K": [0.02, 0.2, 1.8, 12], "900 K": [0.016, 0.16, 1.5, 11]}}, "fermi_level_above_the_conduction_band_bottom_eV": {"300 K": [-0.09, -0.03, 0.05, 0.26], "600 K": [-0.24, -0.12, 0.01, 0.24], "900 K": [-0.42, -0.24, -0.05, 0.22]}, "conductivity_mass_in_electron_masses": {"300 K": [0.58, 0.58, 0.61, 0.74], "600 K": [0.63, 0.64, 0.65, 0.78], "900 K": [0.69, 0.7, 0.71, 0.83]}, "seebeck_mass_in_electron_masses": {"300 K": [1.3, 1.2, 1.2, 1.4], "600 K": [1.3, 1.3, 1.3, 1.4], "900 K": [1.3, 1.3, 1.3, 1.4]}, "highest_power_factor_over_relaxation_time_1e10_W_per_m_K2_s": {"300 K": 9.4, "600 K": 26, "900 K": 46}, "doping_at_that_power_factor_per_cm3": {"300 K": 9e+19, "600 K": 4e+20, "900 K": 6e+20}, "seebeck_coefficient_at_that_power_factor_microvolt_per_K": {"300 K": -153, "600 K": -125, "900 K": -142}, "gap_of_these_bands_eV": 2.4}, "ground_state": {"method": "r²SCAN+rVV10", "program": "dft", "energy_above_hull_meV_per_atom": 0, "magnetic_order": "none"}, "notes_on_the_results": {"notes": ["The bands have a gap of 2.40 eV, against a gap of 2.70 eV without spin–orbit coupling.", "The sums count the calculated bands' states within 1.2 eV of the band edges, with BoltzTraP2's limit on the Fermi function's argument (fd._FD_XMAX) set to 60. For the second set, our script finds the mean squared velocity at each energy in bins of 0.005 meV, on up to eight randomly shifted k-meshes.", "BoltzTraP2 interpolated the bands from 406 k-points that symmetry leaves distinct, and misses further points near the edges by about 3 meV. The crystal's lattice planes lie up to 20.7 Å apart, so each k-point near a band edge was put on a line of 16 across the zone, at right angles to those planes. As a check, the sums were repeated with lines of half as many, and with a Fourier series that is smoother from one line to the next, each time with other random shifts. That changes the given tables of Seebeck coefficients and conductivities by 4% or less, with a coefficient's size taken as at least 86 μV/K and at most 500."]}, "run_times": {"this_property": ["r²SCAN single point, 2 runs (9 atoms): 12 s (36 k-points) and 24 s (162 k-points) on 4 vCPUs (AMD EPYC).", "r²SCAN single point with band energies, 3 runs (9 atoms, 36 k-points): from 15 s (bands at 22 k-points) to 26 s (bands at 30 k-points) on 4 vCPUs (AMD EPYC), summing to 63 s.", "r²SCAN+SOC single point with band energies, 3 runs (9 atoms, 36 k-points): from 21 s (bands at 24 k-points) to 50 s (bands at 84 k-points) on 16 vCPUs (AMD EPYC), summing to 96 s.", "r²SCAN+SOC single point with band energies, 2 runs (9 atoms, 36 k-points, bands at 153 k-points): 3.8 min each on 16 vCPUs (Intel Xeon).", "BoltzTraP2, band interpolation and Boltzmann transport, 3 runs (9 atoms, 30 bands): from 28 s (206 irreducible k-points) to 77 s (406 irreducible k-points) on 4 vCPUs (AMD EPYC), summing to 3.0 min.", "Together these used 2.7 vCPU-hours."]}}